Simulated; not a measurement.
{"formula": "C10H14ClMnN5O5", "space_group": "P-1", "property": "orbital make-up of the electronic states", "method": {"name": "r²SCAN+rVV10, with Löwdin's projections of the states", "program": "our DFT code", "known_error": "In our tests on 61 crystals, our DFT code and VASP agreed within 0.05 eV on a centre and 1 point on a share nine times in ten, but another choice of orbitals often changes a share by 10 to 60% of itself, and typically moves a centre by 0.1 eV, or by 0.3 for an early metal's d and 0.7 for a metal's p."}, "notes": ["Our DFT code projects the states on free atoms' orbitals, made orthogonal by Löwdin's method, and our own script averages over energy, so counts and shares are approximate.", "A shell's centre is the mean energy of the middle 80% of its filled states, over all its element's atoms, and its marks are the means around their 10% and 90% points. Its count includes its share of the bonds, so a formally empty shell has one too.", "What a shell has below the lowest energy that is counted, as in the 2s bands of N, O and F, is left out, so its count can be short.", "Energies are from the valence-band top, and states are counted down to −12 eV. A shell may have gaps between its marks, so its centre is a mean and needn't be a level. Weight in a distant band can pull a mark far out, and the centre too.", "The shares of the highest filled and the lowest empty state are means over any states that are degenerate with them. Those within 0.3 eV can differ, since a flatter band nearby can outweigh that state.", "The rest of the states lies in shells that aren't named, such as most elements' outer s, or in no orbital, as between the atoms. Most metals' empty p shells aren't projected on, so their neighbours' counts and shares take in part of that weight.", "The remaining notes are on the crystal's structure and ground state.", "r²SCAN makes azides too stable beside N₂. So an azide can seem stable though the real one would release energy by giving off N₂.", "Without a U, the gap in r²SCAN+rVV10 of a compound with moments on an open d shell can be several times too narrow.", "r²SCAN+rVV10 can choose the wrong magnetic order, or give one to a crystal that really has none."], "values": {"filled_shells": {"Mn 3d": {"electrons_per_atom": 5.2, "centre_eV": -1.71, "lower_mark_eV": -4.7, "upper_mark_eV": -0.1}, "C 2p": {"electrons_per_atom": 2.6, "centre_eV": -6.05, "lower_mark_eV": -9.7, "upper_mark_eV": -2.5}, "O 2p": {"electrons_per_atom": 4.8, "centre_eV": -5.0, "lower_mark_eV": -9.1, "upper_mark_eV": -2.1}, "N 2p": {"electrons_per_atom": 2.8, "centre_eV": -6.03, "lower_mark_eV": -8.7, "upper_mark_eV": -1.3}, "H 1s": {"electrons_per_atom": 0.5, "centre_eV": -7.56, "lower_mark_eV": -9.8, "upper_mark_eV": -5.1}, "Cl 3p": {"electrons_per_atom": 5.7, "centre_eV": -2.6, "lower_mark_eV": -3.7, "upper_mark_eV": -1.7}}, "shares_within_0.3_eV_of_the_valence_band_top_percent": {"Mn 3d": 60, "N 2p": 14, "O 2p": 11, "Cl 3p": 7, "C 2p": 2, "the rest": 6}, "shares_within_0.3_eV_of_the_conduction_band_bottom_percent": {"C 2p": 58, "N 2p": 25, "O 2p": 13, "Mn 3d": 1, "the rest": 3}, "shares_of_the_highest_filled_state_percent": {"Mn 3d": 58, "N 2p": 21, "O 2p": 10, "Cl 3p": 4, "C 2p": 2, "the rest": 5}, "shares_of_the_lowest_empty_state_percent": {"C 2p": 56, "N 2p": 26, "O 2p": 13, "Mn 3d": 1, "H 1s": 1, "the rest": 4}}, "structure": {"cell": {"a": 6.757, "b": 10.376, "c": 10.858, "alpha": 67.37, "beta": 76.31, "gamma": 83.92}, "sites": [["Mn", "2i", 0.1996, 0.2726, 0.9079], ["C", "2i", 0.2301, 0.7974, 0.3093], ["C", "2i", 0.2348, 0.9027, 0.356], ["C", "2i", 0.2413, 0.1237, 0.4656], ["C", "2i", 0.2461, 0.8718, 0.4918], ["C", "2i", 0.2499, 0.2239, 0.5181], ["C", "2i", 0.2477, 0.6272, 0.5252], ["C", "2i", 0.2522, 0.981, 0.5453], ["C", "2i", 0.2527, 0.7299, 0.5751], ["C", "2i", 0.2744, 0.9471, 0.6792], ["C", "2i", 0.2866, 0.0498, 0.7273], ["O", "2i", 0.0635, 0.587, 0.1411], ["O", "2i", 0.2351, 0.5619, 0.3473], ["O", "2i", 0.2854, 0.284, 0.6949], ["O", "2i", 0.3887, 0.6557, 0.9041], ["O", "2i", 0.3996, 0.4452, 0.8207], ["N", "1a", 0, 0, 0], ["N", "1d", 0.5, 0, 0], ["N", "2i", 0.0286, 0.8789, 0.0456], ["N", "2i", 0.2359, 0.6618, 0.3936], ["N", "2i", 0.2724, 0.1867, 0.6484], ["N", "2i", 0.4255, 0.1115, 0.9805], ["H", "2i", 0.0663, 0.4905, 0.1451], ["H", "2i", 0.1153, 0.5832, 0.2204], ["H", "2i", 0.2194, 0.8147, 0.2063], ["H", "2i", 0.2281, 1.0091, 0.2837], ["H", "2i", 0.2237, 0.161, 0.3608], ["H", "2i", 0.241, 0.3355, 0.4621], ["H", "2i", 0.2537, 0.5163, 0.5845], ["H", "2i", 0.2608, 0.6959, 0.6812], ["H", "2i", 0.2876, 0.8407, 0.7495], ["H", "2i", 0.2853, 0.6467, 0.9867], ["H", "2i", 0.3114, 0.0286, 0.8276], ["H", "2i", 0.401, 0.5185, 0.8581], ["H", "2i", 0.4681, 0.5555, 0.241], ["H", "2i", 0.5174, 0.6741, 0.9191], ["Cl", "2i", 0.1281, 0.2937, 0.1357]], "relaxed_in": "r²SCAN+rVV10", "starting_structure": "a measured one from the Crystallography Open Database"}, "ground_state": {"method": "r²SCAN+rVV10", "program": "our DFT code", "energy_above_hull_meV_per_atom": 310, "magnetic_order": "antiferromagnetic"}, "notes_on_the_results": {"notes": ["The remaining notes are on the crystal's structure and ground state.", "Its volume ends 6% smaller than in the measured structure from which it began. The calculation leaves out thermal and zero-point expansion."]}, "run_times": {"this_property": ["Our DFT code, r²SCAN+rVV10 single point with density of states (72 atoms, 36 k-points, 324-point k-mesh for the density of states, spin-polarised): 18 min on 16 vCPUs (AMD EPYC)."]}}